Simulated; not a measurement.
{"material": "amorphous Si₇₇Y₁₈B₅ oxide", "nominal_atomic_percent": {"B": 1.73, "O": 65.34, "Si": 26.69, "Y": 6.24}, "how_its_cells_were_made": "The learned potential PET-MAD-S 1.6 cooled 6 melts of about 100 atoms (starting temperature 4400 to 4500 K) at 120 K/ps, with its pressure corrected to DFT's, to 45% of their starting temperature, and then to 300 K in a few ps. VASP, in r²SCAN+rVV10 without spin, then relaxed each glass's atoms and volume at 0 K. Springs kept the hot anions from pairing. So fast a quench leaves more disorder than a real glass has, and the composition may really crystallise or unmix.", "cell": "Number 5 of 6. One cell's values scatter about the glass's.", "atoms_in_the_cell": {"B": 2, "O": 66, "Si": 27, "Y": 6}, "structure": {"method": "A learned potential's quench, last relaxed in r²SCAN+rVV10 by our DFT code.", "cubic_cell_side_angstrom": 11.059, "positions_angstrom": {"B": [[1.38, 5.15, 1.46], [5.16, 6.66, 8.98]], "O": [[6.32, 5.94, 9.23], [8.39, 10.6, 7.26], [0.95, 10.37, 9.54], [10.86, 3.06, 10.59], [6.26, 3.77, 10.79], [4.81, 10.25, 0.18], [6.27, 0.25, 9.21], [1.78, 0.45, 5.16], [5.87, 4.28, 4.41], [9.82, 9.3, 5.42], [10.25, 7.48, 3.63], [4.07, 2.95, 7.6], [8.33, 9.6, 10.27], [1.19, 9.77, 7.0], [4.82, 10.61, 2.89], [8.47, 7.59, 0.87], [10.63, 7.08, 6.33], [10.19, 3.43, 6.79], [1.78, 3.17, 6.28], [1.12, 9.49, 0.89], [10.86, 0.87, 6.87], [2.02, 2.94, 9.24], [2.21, 4.55, 2.34], [10.71, 0.78, 0.62], [0.48, 10.95, 2.96], [3.92, 6.05, 9.01], [1.95, 2.07, 3.2], [7.08, 8.79, 6.02], [8.17, 6.47, 5.99], [4.02, 2.3, 5.04], [5.58, 6.51, 5.87], [3.6, 4.85, 5.68], [9.02, 5.5, 2.39], [6.89, 3.34, 2.18], [3.61, 9.5, 5.83], [0.36, 6.0, 1.78], [7.02, 9.75, 1.53], [9.67, 5.67, 8.18], [2.36, 8.0, 9.91], [4.49, 6.24, 3.49], [5.27, 7.97, 8.72], [8.49, 2.34, 0.41], [10.99, 5.07, 4.33], [8.33, 5.3, 10.84], [6.36, 1.71, 3.92], [7.92, 10.8, 4.59], [6.02, 1.37, 0.55], [6.48, 6.04, 1.64], [10.69, 1.87, 4.48], [6.18, 0.8, 6.3], [9.62, 9.75, 1.6], [2.32, 2.52, 0.73], [8.46, 1.92, 5.85], [2.54, 7.5, 7.22], [9.39, 1.09, 9.35], [4.99, 8.2, 1.85], [1.43, 4.85, 0.09], [8.8, 8.15, 7.99], [4.02, 1.35, 9.79], [1.34, 8.3, 4.96], [1.28, 5.84, 8.65], [6.81, 7.45, 3.78], [2.52, 0.85, 7.67], [7.68, 3.68, 8.67], [10.86, 8.14, 10.05], [4.35, 3.0, 2.49]], "Si": [[11.04, 10.49, 1.49], [9.22, 6.83, 7.2], [5.38, 9.78, 1.66], [10.42, 5.93, 3.14], [3.19, 2.02, 8.59], [2.77, 3.02, 2.22], [9.83, 1.77, 10.75], [6.94, 2.69, 0.72], [5.25, 0.54, 10.45], [8.36, 9.84, 5.82], [10.12, 2.1, 5.98], [5.67, 7.01, 2.67], [10.81, 8.07, 5.02], [7.14, 4.67, 9.77], [7.23, 1.1, 5.12], [4.84, 5.46, 4.88], [8.34, 9.21, 0.78], [2.28, 8.75, 6.24], [1.43, 3.25, 10.67], [1.33, 0.31, 6.74], [6.91, 7.28, 5.39], [8.04, 6.08, 1.23], [3.36, 3.26, 6.11], [1.16, 9.02, 10.37], [2.53, 6.86, 8.73], [5.76, 3.09, 3.32], [0.92, 1.09, 3.91]], "Y": [[6.88, 9.25, 8.57], [10.62, 6.0, 10.06], [4.35, 0.19, 4.87], [0.55, 4.92, 6.5], [10.06, 10.0, 8.76], [7.58, 1.66, 8.07]]}}, "density": {"method": "The volume that VASP's r²SCAN+rVV10 gave after the learned potential's quench.", "known_error": "It was 4% from the measured density (root mean square) in 45 oxide glasses and dense films.", "g_per_cm3": 2.91}, "thermal_conductivity": {"method": "Calculated by the harmonic theory of Allen and Feldman, in r²SCAN+rVV10 without spin, by our plane-wave PAW DFT code. That relaxed the cell's atoms again at its volume, to 0.003 eV/Å, and found its force constants by perturbation theory, at 500 eV and Γ. They were interpolated to 4×4×4 wavevectors, with the long-ranged forces of the Born charges. A mode's diffusivity sums its couplings to the others by the heat flux, and we gave that sum's delta function a Gaussian's standard deviation of 1.4 meV, which is four spacings of the lower half of the modes. The modes have Bose–Einstein statistics, and the structure is frozen at every temperature. Anharmonicity, the long free paths of sound waves, any electrons' heat and a film's interfaces are left out.", "known_error": "It usually reads low, and it failed its check on films. For about 55 bulk oxide glasses at room temperature, it gave a median 0.8 of the measured value, and 0.65 to 1.1 for eight in ten. About a quarter of those were measured as diffusivities, which we multiplied by our own heat capacities. For 19 oxide and nitride films the median was 0.8 too, but that range was 0.5 to 1.6, and it predicted the changes between one laboratory's films no better than assuming none. In–Zn and In–Ga–Zn oxides read 0.45 to 0.75, and no oxide of Hf or Zr could be checked. Other temperatures are nearly unchecked, and the cold values can be much lower still, as Si₃N₄'s was at 100 K.", "at_300_k_w_per_m_k": 0.79, "along_x_y_and_z_at_300_k_w_per_m_k": [0.789, 0.765, 0.817], "by_temperature_w_per_m_k": {"100 K": 0.391, "150 K": 0.542, "200 K": 0.65, "250 K": 0.73, "300 K": 0.79, "400 K": 0.874, "500 K": 0.927, "600 K": 0.962}}, "dielectric_response": {"method": "Perturbation theory in r²SCAN+rVV10 by our DFT code, on a shifted 2×2×2 mesh, with the ions' part from the harmonic modes at Γ. One soft mode can dominate that part in a cell.", "known_error": "These weren't themselves checked against measurements. In 356 oxide cells both constants were a median 2% above those of a method in VASP, whose static constant erred by about 25% against measured oxides. That one was 1.6 to 1.8 times too high for five of nine films with much La or Zr, and only 0.4 to 0.6 of the four highest measured constants, those of Nb₂O₅, SrTa₂O₆, LaLuO₃ and a bismuth borate.", "electronic_dielectric_constant": 2.53, "static_dielectric_constant": 5.94, "mean_born_charges_e": {"B": 2.29, "O": -1.72, "Si": 3.26, "Y": 3.54}}, "run_times": ["r²SCAN+rVV10 relaxation, perturbation theory with a field and Allen–Feldman sums in our DFT code (101 atoms): 446 s on 16 vCPUs (AMD EPYC)."]}